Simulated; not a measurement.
{"formula": "Ta4FeGe", "space_group": "P4/mcc", "property": "electric field gradients and quadrupole couplings", "method": {"name": "r²SCAN", "program": "dft", "known_error": "In our tests on 74 crystals, none a known magnet or with a U, 83 quadrupole couplings lay typically 10% from the measured ones, but small ones can be far off, and in four salts with nearly degenerate d orbitals Fe's Mössbauer splittings were mostly 1.6 to 3 times too large."}, "notes": ["The gradients are for atoms at rest. Vzz is the tensor's principal value of largest size. A coupling is the size of eQVzz/h, for the isotope's tabulated quadrupole moment Q (Stone, IAEA, INDC(NDS)-0833, 2021).", "Spin–orbit coupling is left out, which can move the gradients at and beside Ta. In our tests it moved some heavy elements' by next to nothing, and Bi's in Bi₂Se₃ by over half.", "The gradients are those of the magnetic state, whose order, uneven filling of the orbitals or slight distortion can give a site a gradient or an asymmetry that the structure's symmetry forbids. Where it makes a site's atoms differ, the largest is given. An NQR line leaves out the hyperfine field of that order, which would split it.", "The remaining notes are on the crystal's structure and ground state.", "r²SCAN puts the magnetic metals Cr, Fe and Co too low in energy beside many of their compounds, so one that has been made can seem unstable, most of all where that element is among its competing phases.", "r²SCAN can give a metal moments that are too large, or that the real one lacks, and can choose the wrong order."], "caution": "Some of these results are doubtful; see the notes after them.", "values": {"sites": {"Ta": {"Vzz_1e21_V_per_m2": 14.4, "asymmetry": 0.59, "isotope": "181Ta", "quadrupole_coupling_size_MHz": 1100, "highest_NQR_line_MHz": 227}, "Fe": {"Vzz_1e21_V_per_m2": 3.19, "asymmetry": 0.04}, "Ge": {"Vzz_1e21_V_per_m2": 10.6, "asymmetry": 0.01, "Vzz_axis": "along c (towards a neighbouring Ge)", "isotope": "73Ge", "quadrupole_coupling_size_MHz": 50.2, "highest_NQR_line_MHz": 8.37}}}, "structure": {"cell": {"a": 6.252, "c": 5.012}, "sites": [["Ta", "8m", 0.1478, 0.3302, 0], ["Fe", "2a", 0, 0, 0.25], ["Ge", "2c", 0.5, 0.5, 0.25]], "relaxed_in": "r²SCAN", "starting_structure": "a calculated one, made by putting other elements into a structure from the Materials Project or the Crystallography Open Database and relaxing it with the learned potential PET-OMat"}, "ground_state": {"method": "r²SCAN", "program": "dft", "energy_above_hull_meV_per_atom": 44, "magnetic_order": "antiferromagnetic"}, "notes_on_the_results": {"notes": ["By Löwdin's projections, Ge's p orbital along the axis of Vzz holds 0.88 electrons, and the two across it 1.15 each on average. These counts move charge from anions to cations, so they compare only between sites with like neighbours, and to about 0.03 electron. In our tests such counts followed large changes of a gradient, but not always those of about 10%.", "At Ta and Fe, a coarser mesh of k-points may change the gradient by up to a quarter, or by 0.04 × 10²¹ V/m² where it is small."]}, "run_times": {"this_property": ["r²SCAN single point with electric field gradients, 2 runs (24 atoms, spin-polarised): 83 s (216 k-points) and 1.9 min (480 k-points) on 16 vCPUs (AMD EPYC).", "r²SCAN single point (24 atoms, 216 k-points, spin-polarised): 78 s on 16 vCPUs (AMD EPYC).", "Together these used 73 vCPU-minutes."]}}